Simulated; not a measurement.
{"material": "amorphous W₇₉Si₂₁", "nominal_atomic_percent": {"Si": 21.0, "W": 79.0}, "how_its_cells_were_made": "The learned potential PET-MAD-S 1.6 cooled 6 melts of about 100 atoms (starting temperature 3200 to 3500 K) at 35 to 39 K/ps, with its pressure corrected to DFT's, to 45% of their starting temperature, and then to 300 K in a few ps. VASP, in r²SCAN at one k-point, without spin, then relaxed each glass's atoms and volume at 0 K. So fast a quench leaves more disorder than a real glass has, and the composition may really crystallise or unmix.", "cell": "Number 3 of 6. One cell's values scatter about the glass's.", "atoms_in_the_cell": {"Si": 21, "W": 79}, "structure": {"method": "A learned potential's quench, relaxed in r²SCAN by VASP.", "cubic_cell_side_angstrom": 11.574, "positions_angstrom": {"Si": [[0.78, 8.6, 7.16], [7.39, 7.24, 3.04], [11.19, 1.38, 3.35], [3.71, 5.66, 5.85], [9.15, 9.5, 6.08], [5.98, 2.82, 6.43], [6.15, 5.47, 6.66], [3.5, 5.03, 11.45], [6.7, 6.71, 9.49], [9.18, 7.34, 9.11], [1.72, 11.57, 0.89], [9.63, 8.45, 11.14], [0.15, 6.33, 2.61], [2.93, 1.14, 4.98], [3.34, 11.17, 8.73], [3.64, 7.74, 3.29], [9.44, 3.59, 9.22], [2.5, 6.64, 9.93], [11.45, 6.11, 11.48], [9.81, 2.34, 5.25], [8.03, 6.95, 5.51]], "W": [[10.32, 7.28, 6.84], [2.63, 2.45, 0.38], [5.79, 5.27, 4.03], [4.1, 10.06, 4.2], [7.35, 8.27, 7.52], [8.49, 9.54, 1.86], [2.26, 7.12, 1.0], [1.64, 6.12, 7.58], [8.35, 2.23, 7.63], [11.37, 3.5, 10.77], [11.06, 10.64, 10.96], [9.77, 0.94, 9.61], [2.85, 8.71, 8.43], [6.19, 2.01, 1.06], [6.09, 10.66, 0.46], [6.96, 1.03, 10.16], [2.48, 10.62, 6.28], [1.32, 8.55, 3.43], [8.1, 10.16, 10.31], [0.04, 2.44, 8.16], [6.61, 3.94, 8.93], [8.56, 2.86, 11.53], [4.66, 6.93, 8.02], [4.1, 0.73, 2.34], [6.06, 4.98, 11.35], [5.19, 0.48, 5.48], [5.7, 8.98, 2.36], [9.35, 11.25, 4.06], [3.3, 9.67, 1.5], [2.69, 1.75, 7.58], [9.51, 5.58, 4.01], [6.2, 2.62, 3.71], [4.04, 0.33, 11.07], [4.96, 6.43, 1.75], [7.18, 9.6, 4.63], [8.5, 5.4, 7.68], [4.61, 2.97, 10.34], [11.54, 8.45, 1.08], [8.76, 5.46, 10.77], [6.74, 0.03, 2.98], [1.71, 3.85, 6.02], [9.4, 6.83, 1.52], [5.41, 1.06, 8.11], [11.2, 1.54, 0.88], [8.69, 0.38, 0.88], [7.42, 4.67, 1.99], [2.11, 3.96, 9.4], [8.78, 2.33, 2.85], [7.9, 4.08, 5.37], [4.13, 4.06, 7.79], [9.97, 8.26, 3.86], [7.51, 11.0, 7.72], [2.55, 5.41, 3.52], [11.55, 10.0, 5.33], [7.65, 1.06, 5.42], [10.18, 4.38, 1.54], [4.01, 3.29, 4.9], [4.59, 7.79, 10.91], [1.67, 11.27, 3.46], [2.22, 9.71, 10.71], [1.35, 1.09, 10.11], [0.3, 8.02, 9.63], [11.1, 5.49, 9.01], [5.02, 9.65, 6.92], [11.05, 10.63, 2.26], [2.85, 7.98, 5.73], [0.55, 1.35, 5.69], [4.34, 3.78, 2.02], [9.97, 9.66, 8.48], [11.52, 3.89, 3.82], [5.53, 7.63, 5.21], [10.05, 0.29, 6.83], [2.01, 2.5, 3.14], [7.11, 7.64, 0.3], [5.46, 9.86, 9.56], [0.73, 10.95, 8.29], [0.55, 6.46, 5.11], [10.72, 4.38, 6.53], [1.32, 4.46, 1.28]]}}, "density": {"method": "The volume that VASP's r²SCAN gave after the learned potential's quench.", "known_error": "Against 31 measured amorphous metals it was 3% high on average, and its root-mean-square error in a change was 9%.", "g_per_cm3": 16.2}, "resistivity": {"method": "Calculated by the Kubo–Greenwood formula, in r²SCAN without spin, by our plane-wave PAW DFT code, at 500 eV on a shifted 3×3×3 mesh. The formula's delta function is broadened to a half-width of 0.1 eV at 1/e of its height. The conductivity is averaged over the axes. The structure is VASP's relaxed one, with no thermal motion, so the temperature enters only by the Fermi function. Spin–orbit coupling, localisation beyond the cell, and a real sample's impurities, voids and surfaces are left out.", "known_error": "It narrowly missed our bar on 93 measured amorphous metals with under 40% of Mn, Fe and Co. It was about 10% low on average, and the root-mean-square error of the logarithm was 26% (32% among films), against 53% for one constant. By a split made afterwards, the 71 that are based on transition metals give 21% against 28%, with 83% of clearly different pairs in the right order, where our bar is 85%. All ten that measure over 300 µΩ cm came out at 0.4 to 0.7 of that. Only one of the 93 held nitrogen, and none was a boride or phosphide of an early transition metal.", "cautions": ["Some of these results are doubtful; see the notes after them."], "at_300_k_microohm_cm": 175.0, "at_other_broadenings_microohm_cm": {"0.05 eV": 182.0, "0.2 eV": 167.0, "0.4 eV": 154.0}, "notes_on_the_results": {"cautions": ["In this cell, the program found no broadening at which the conductivity is level at 300 K.", "Among the checked alloys that were calculated at 100 to 200 µΩ cm, one constant did as well as this method (22%), so a small difference from another such alloy may not be real."]}}, "density_of_states": {"method": "Our sums over the same levels, in r²SCAN without spin, by our plane-wave PAW DFT code, each broadened by exp(−x²/s²) with s = 0.15 eV, and counting both spins.", "known_error": "It wasn't checked against measurements. A measured Sommerfeld coefficient is larger than the bare one, by the electrons' coupling to vibrations and spins.", "at_the_fermi_level_per_ev_and_atom": 0.55}, "run_times": ["r²SCAN ground state and Kubo–Greenwood sums in our DFT code (100 atoms): 213 s on 16 vCPUs (AMD EPYC)."]}